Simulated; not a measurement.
{"formula": "CuGaS2", "space_group": "I-42d", "property": "the elastic constants, and the bulk, shear and Young's moduli", "method": {"name": "small strains, starting from the crystal as relaxed in optB88-vdW", "program": "VASP 6.6.1", "run_in": "optB88-vdW", "as_run": ["VASP strained the relaxed crystal, in optB88-vdW."], "in_general": "The cell is strained slightly along each independent direction, its atoms are relaxed, and the elastic constants are read from the stresses, in the ground state's own method and magnetic order. The moduli are Hill's means for a dense polycrystal at 0 K. They say how a perfect crystal gives at first, and nothing of when it yields or breaks. Our DFT code, VASP or ABINIT gives the forces and stresses, and our own scripts fit the constants to them. Outside our DFT code they also relax the atoms, and they correct VASP's stress for its cutoff."}, "notes": ["VASP strained the relaxed crystal, in optB88-vdW."], "structure": {"cell": {"a": 5.373, "c": 10.626}, "sites": [["Cu", "4a", 0, 0, 0], ["Ga", "4b", 0, 0, 0.5], ["S", "8d", 0.2486, 0.25, 0.125]], "relaxed_in": "optB88-vdW", "starting_structure": "a measured one from the Crystallography Open Database"}, "values": {"bulk_modulus_in_GPa": 77, "shear_modulus_in_GPa": 34, "Young's_modulus_in_GPa": 90}, "notes_on_the_results": {"notes": ["Elastic constants in GPa (atoms relaxed under strains of about 1%, x along a and y in the plane of a and b): C₁₁ = 104, C₁₂ = 61.8, C₁₃ = 62.7, C₃₃ = 105, C₄₄ = 47.4, C₆₆ = 48.3.", "A polycrystal, by Hill's mean: bulk modulus 76.5 GPa, shear modulus 34.4 GPa, Young's modulus 89.8 GPa, Poisson's ratio 0.30."]}, "run_times": {"this_calculation": ["The learned potential PET-OMat, finite-difference Hessian to precondition DFT's relaxation, 4 runs (8 atoms): 8 to 9 s each on 4 vCPUs (AMD EPYC), summing to 35 s.", "VASP, optB88-vdW relaxation in a fixed cell for the elastic constants, 4 runs (8 atoms, 392 k-points, 2 steps): 2.8 to 4.7 min each on 16 vCPUs, summing to 16 min.", "Together these used 4.2 vCPU-hours."]}}